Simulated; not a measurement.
{"formula": "Sr2CuAgN", "space_group": "P4/mmm", "property": "orbital make-up of the electronic states", "method": {"name": "r²SCAN, with Löwdin's projections of the states", "program": "our DFT code", "known_error": "In our tests on 61 crystals, our DFT code and VASP agreed within 0.05 eV on a centre and 1 point on a share nine times in ten, but another choice of orbitals often changes a share by 10 to 60% of itself, and typically moves a centre by 0.1 eV, or by 0.3 for an early metal's d and 0.7 for a metal's p."}, "notes": ["Our DFT code projects the states on free atoms' orbitals, made orthogonal by Löwdin's method, and our own script averages over energy, so counts and shares are approximate.", "A shell's centre is the mean energy of the middle 80% of its filled states, over all its element's atoms, and its marks are the means around their 10% and 90% points. Its count includes its share of the bonds, so a formally empty shell has one too.", "What a shell has below the lowest energy that is counted, as in the 2s bands of N, O and F, is left out, so its count can be short.", "Energies are from the Fermi level, and states are counted down to −12 eV. A shell may have gaps between its marks, so its centre is a mean and needn't be a level. Weight in a distant band can pull a mark far out, and the centre too.", "Densities of states are of both spins, and are converged to about 5%, except beside narrow peaks and in dips. Those at the Fermi level are averaged over about 0.1 eV, so beside a steep edge they take in its tail.", "The rest of the states lies in shells that aren't named, such as most elements' outer s, or in no orbital, as between the atoms. Most metals' empty p shells aren't projected on, so their neighbours' counts and shares take in part of that weight.", "The empty d shell of Sr is projected on for the shares, and not for the counts.", "The d shell of Sr is wide enough to take in part of the neighbours' states, so its weight at the Fermi level can be too high."], "structure": {"cell": {"a": 5.384, "c": 3.751}, "sites": [["Sr", "2e", 0, 0.5, 0.5], ["Cu", "1a", 0, 0, 0], ["Ag", "1c", 0.5, 0.5, 0], ["N", "1b", 0, 0, 0.5]], "relaxed_in": "r²SCAN", "starting_structure": "a calculated one from the Alexandria database"}, "values": {"filled_shells": {"Cu 3d": {"electrons_per_atom": 9.5, "centre_eV": -3.47, "lower_mark_eV": -4.7, "upper_mark_eV": -2.1}, "Ag 4d": {"electrons_per_atom": 9.9, "centre_eV": -5.37, "lower_mark_eV": -5.5, "upper_mark_eV": -5.2}, "N 2p": {"electrons_per_atom": 4.7, "centre_eV": -3.21, "lower_mark_eV": -5.6, "upper_mark_eV": -0.9}}, "states_at_the_fermi_level_per_eV_per_atom": 0.38, "mean_states_per_eV_per_atom_in_ranges_from_the_fermi_level": {"−1.5 to 0 eV": 0.36, "−0.3 to 0 eV": 0.35, "0 to 0.3 eV": 0.46, "0 to 1.5 eV": 0.49}, "shares_at_the_fermi_level_percent": {"Sr 4d": 53, "N 2p": 11, "Cu 3d": 6, "Ag 4d": 1, "the rest": 29}, "states_at_the_fermi_level_per_eV_per_atom_of_its_element": {"Sr 4d": 0.51, "Cu 3d": 0.11, "Ag 4d": 0.018, "N 2p": 0.21}}, "ground_state": {"method": "r²SCAN", "program": "our DFT code", "energy_above_hull_meV_per_atom": 104, "magnetic_order": "none"}, "notes_on_the_results": {"notes": ["Within 1.5 eV of the Fermi level the density of states, per eV and atom and averaged over about 0.1 eV, is highest (0.77) at +0.55 eV. It stays above half of that from +0.03 to +0.93 eV. Within 1.5 eV of the Fermi level it is lowest (0.28) at −0.75 eV."]}, "run_times": {"this_property": ["Our DFT code, r²SCAN single point with density of states, 2 runs (5 atoms, 490 k-points, 2,592-point k-mesh for the density of states): 27 to 28 s each on 4 vCPUs (AMD EPYC).", "Of these, the runs added for the analysis of the shells (methods run: r²SCAN) used 1.9 vCPU-minutes.", "Of these, the runs added for the analysis of the Fermi level (methods run: r²SCAN) used 1.8 vCPU-minutes.", "A calculation may also rest on runs that weren't added for it."]}}